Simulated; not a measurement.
{"material": "amorphous Y₀.₈Ga₀.₂O₀.₉₁N₀.₃₉ on 4H-SiC", "family": "amorphous insulators on GaN and silicon carbide", "design": {"channel": "4H-SiC", "host": "Y", "guest": "Ga", "share": 0.2, "nitrogen": 0.3}, "what": "one periodic stack of amorphous Y₀.₈Ga₀.₂O₀.₉₁N₀.₃₉ and 4H-SiC(0001), with two interfaces", "formula": "Ga9Y36C120H24N21O48Si120", "method": "Quenched from the melt with the learned potential PET-MAD, and partly relaxed in r²SCAN with the channel's inner planes held. The barriers use this stack's line-up, HSE06 edges for the channel, and dielectric-dependent PBE0 edges for the vibrating glass. The channel is two mirrored halves, whose backs are capped with hydrogen and face each other across a gap.", "check_against_measurements": {"summary": "Barriers for holes were compared with 18 photoemission values from three groups, mostly of simple oxides on GaN. A change of insulator within one group's values was 0.63 eV off, against 1.03 eV for predicting no change, but among the metal oxides alone it was hardly better than predicting no change. Barriers for electrons failed the same check (1.6 eV off, no better than no change), and oxynitrides, the interface's own dipole and the other properties are unchecked.", "properties": {"barrier for holes": {"bar": "missed, with an error in a change of 0.63 eV, where 0.5 was allowed and predicting no change gives 1.03", "least_change_taken_as_resolved": "0.65 eV"}}, "failed": {"barrier for electrons": "an error in a change of 1.63 eV, against a bar of 0.50 and 1.60 for predicting no change"}}, "known_limit": "Against 12 measured cases on GaN and SiC, ten of this method's conduction edges were within about 0.8 eV, as often high as low. MgO's was about 3 eV too low, and that of an oxide of Al and Ti 1.5 eV too high. So a change in the barrier for electrons between insulators was no better than predicting none.", "caveats": ["By our own rule, a cell is partly crystallised if its cations' strongest Bragg peak is over half a perfect crystal's. Glassy ones have 0.15 to 0.4 of it, and some lie between.", "The hybrid's gaps of these glasses can miss those of real films by about 2 eV either way. Silica's is 9.9 eV against a measured 8.9 (Afanas'ev and Stesmans, 2000), and MgO's barriers on GaN are 2.3 eV for holes and 0.1 for electrons, against a measured 1.2 and 2.8 (Supardan and colleagues, 2019)."], "quench_ps": 13.8, "partly_crystallised": false, "strongest_bragg_peak_of_the_cations": 0.24, "barriers_ev": {"electrons": 0.217, "holes": 0.45}, "r2scan_gap_at_one_k_point_ev": 0.992, "largest_force_left_ev_angstrom": 0.036, "structure_from_learned_potential": {"lattice_angstrom": [[9.228, 5.328, 0.0], [-9.228, 5.328, 0.0], [0.0, 0.0, 47.31]], "sites_fractional": [["Si", 0.0012, 0.5019, 0.58], ["Si", 0.1658, 0.8386, 0.5805], ["Si", 0.9982, 0.0023, 0.5757], ["Si", 0.1659, 0.3334, 0.5806], ["Si", 0.3394, 0.6669, 0.5803], ["Si", 0.3283, 0.1684, 0.579], ["Si", 0.5013, 0.4997, 0.5795], ["Si", 0.668, 0.8335, 0.5757], ["Si", 0.4951, 0.0001, 0.5822], ["Si", 0.6637, 0.3328, 0.5844], ["Si", 0.8334, 0.6699, 0.5797], ["Si", 0.8275, 0.1609, 0.5824], ["C", 0.1706, 0.6695, 0.5674], ["C", 0.3318, 0.0018, 0.5662], ["C", 0.1647, 0.1699, 0.5648], ["C", 0.3333, 0.4993, 0.5665], ["C", 0.4994, 0.8349, 0.5662], ["C", 0.5007, 0.3336, 0.5667], ["C", 0.6667, 0.6654, 0.5653], ["C", 0.8316, 0.0021, 0.5645], ["C", 0.6643, 0.1672, 0.5682], ["C", 0.8319, 0.5006, 0.5678], ["C", 0.9983, 0.8332, 0.5651], ["C", 0.9973, 0.3317, 0.5675], ["Si", 0.1677, 0.6673, 0.5269], ["Si", 0.3336, 0.0005, 0.5266], ["Si", 0.1668, 0.1679, 0.5256], ["Si", 0.3328, 0.4995, 0.5265], ["Si", 0.4999, 0.834, 0.5262], ["Si", 0.5008, 0.333, 0.5268], ["Si", 0.6668, 0.6663, 0.5257], ["Si", 0.8325, 0.0008, 0.5253], ["Si", 0.6661, 0.1673, 0.5277], ["Si", 0.8324, 0.4993, 0.5271], ["Si", 0.9999, 0.8327, 0.5257], ["Si", 0.999, 0.3326, 0.527], ["C", 0.1667, 0.5, 0.5128], ["C", 0.3333, 0.8333, 0.5128], ["C", 0.1667, 1.0, 0.5128], ["C", 0.3333, 0.3333, 0.5128], ["C", 0.5, 0.6667, 0.5128], ["C", 0.5, 0.1667, 0.5128], ["C", 0.6667, 0.5, 0.5128], ["C", 0.8333, 0.8333, 0.5128], ["C", 0.6667, 1.0, 0.5128], ["C", 0.8333, 0.3333, 0.5128], ["C", 0.0, 0.6667, 0.5128], ["C", 0.0, 0.1667, 0.5128], ["Si", 0.1667, 0.5, 0.4728], ["Si", 0.3333, 0.8333, 0.4728], ["Si", 0.1667, 1.0, 0.4728], ["Si", 0.3333, 0.3333, 0.4728], ["Si", 0.5, 0.6667, 0.4728], ["Si", 0.5, 0.1667, 0.4728], ["Si", 0.6667, 0.5, 0.4728], ["Si", 0.8333, 0.8333, 0.4728], ["Si", 0.6667, 1.0, 0.4728], ["Si", 0.8333, 0.3333, 0.4728], ["Si", 0.0, 0.6667, 0.4728], ["Si", 0.0, 0.1667, 0.4728], ["C", 0.1667, 0.6667, 0.4595], ["C", 0.3333, 0.0, 0.4595], ["C", 0.1667, 0.1667, 0.4595], ["C", 0.3333, 0.5, 0.4595], ["C", 0.5, 0.8333, 0.4595], ["C", 0.5, 0.3333, 0.4595], ["C", 0.6667, 0.6667, 0.4595], ["C", 0.8333, 0.0, 0.4595], ["C", 0.6667, 0.1667, 0.4595], ["C", 0.8333, 0.5, 0.4595], ["C", 0.0, 0.8333, 0.4595], ["C", 0.0, 0.3333, 0.4595], ["Si", 0.1667, 0.6667, 0.4196], ["Si", 0.3333, 0.0, 0.4196], ["Si", 0.1667, 0.1667, 0.4196], ["Si", 0.3333, 0.5, 0.4196], ["Si", 0.5, 0.8333, 0.4196], ["Si", 0.5, 0.3333, 0.4196], ["Si", 0.6667, 0.6667, 0.4196], ["Si", 0.8333, 0.0, 0.4196], ["Si", 0.6667, 0.1667, 0.4196], ["Si", 0.8333, 0.5, 0.4196], ["Si", 0.0, 0.8333, 0.4196], ["Si", 0.0, 0.3333, 0.4196], ["C", 1.0, 0.5, 0.4064], ["C", 0.1667, 0.8333, 0.4064], ["C", 0.0, 0.0, 0.4064], ["C", 0.1667, 0.3333, 0.4064], ["C", 0.3333, 0.6667, 0.4064], ["C", 0.3333, 0.1667, 0.4064], ["C", 0.5, 0.5, 0.4064], ["C", 0.6667, 0.8333, 0.4064], ["C", 0.5, 1.0, 0.4064], ["C", 0.6667, 0.3333, 0.4064], ["C", 0.8333, 0.6667, 0.4064], ["C", 0.8333, 0.1667, 0.4064], ["Si", 1.0, 0.5, 0.3664], ["Si", 0.1667, 0.8333, 0.3664], ["Si", 0.0, 0.0, 0.3664], ["Si", 0.1667, 0.3333, 0.3664], ["Si", 0.3333, 0.6667, 0.3664], ["Si", 0.3333, 0.1667, 0.3664], ["Si", 0.5, 0.5, 0.3664], ["Si", 0.6667, 0.8333, 0.3664], ["Si", 0.5, 1.0, 0.3664], ["Si", 0.6667, 0.3333, 0.3664], ["Si", 0.8333, 0.6667, 0.3664], ["Si", 0.8333, 0.1667, 0.3664], ["C", 0.1667, 0.6667, 0.353], ["C", 0.3333, 0.0, 0.353], ["C", 0.1667, 0.1667, 0.353], ["C", 0.3333, 0.5, 0.353], ["C", 0.5, 0.8333, 0.353], ["C", 0.5, 0.3333, 0.353], ["C", 0.6667, 0.6667, 0.353], ["C", 0.8333, 0.0, 0.353], ["C", 0.6667, 0.1667, 0.353], ["C", 0.8333, 0.5, 0.353], ["C", 0.0, 0.8333, 0.353], ["C", 0.0, 0.3333, 0.353], ["H", 0.1667, 0.6667, 0.3304], ["H", 0.3333, 0.0, 0.3304], ["H", 0.1667, 0.1667, 0.3304], ["H", 0.3333, 0.5, 0.3304], ["H", 0.5, 0.8333, 0.3304], ["H", 0.5, 0.3333, 0.3304], ["H", 0.6667, 0.6667, 0.3304], ["H", 0.8333, 0.0, 0.3304], ["H", 0.6667, 0.1667, 0.3304], ["H", 0.8333, 0.5, 0.3304], ["H", 0.0, 0.8333, 0.3304], ["H", 0.0, 0.3333, 0.3304], ["Si", 0.9994, 0.5064, 0.9981], ["Si", 0.1762, 0.8412, 0.9991], ["Si", 0.0, 0.0025, 0.9974], ["Si", 0.1654, 0.3374, 0.0008], ["Si", 0.3323, 0.67, 0.9996], ["Si", 0.335, 0.1731, 0.0016], ["Si", 0.499, 0.5037, 0.9988], ["Si", 0.6659, 0.8366, 0.9997], ["Si", 0.4983, 0.0065, 0.9995], ["Si", 0.6656, 0.3391, 0.9998], ["Si", 0.8325, 0.6685, 0.9999], ["Si", 0.8353, 0.1738, 0.9993], ["C", 0.1662, 0.6696, 0.0132], ["C", 0.3348, 0.0063, 0.0151], ["C", 0.1637, 0.1686, 0.0134], ["C", 0.3334, 0.5026, 0.0134], ["C", 0.5003, 0.8383, 0.013], ["C", 0.5019, 0.3402, 0.014], ["C", 0.6662, 0.6699, 0.013], ["C", 0.8342, 0.004, 0.0123], ["C", 0.6681, 0.1724, 0.0127], ["C", 0.833, 0.5032, 0.0135], ["C", 0.0015, 0.8366, 0.012], ["C", 0.9999, 0.3393, 0.0132], ["Si", 0.1662, 0.6669, 0.0527], ["Si", 0.3339, 0.0006, 0.0536], ["Si", 0.1655, 0.1662, 0.053], ["Si", 0.3335, 0.5003, 0.053], ["Si", 0.4999, 0.8346, 0.0528], ["Si", 0.5006, 0.3349, 0.0533], ["Si", 0.6664, 0.6669, 0.0529], ["Si", 0.8339, 0.0007, 0.0525], ["Si", 0.6664, 0.1673, 0.0527], ["Si", 0.8335, 0.5005, 0.053], ["Si", 0.0006, 0.8343, 0.0523], ["Si", 0.9999, 0.3346, 0.0529], ["C", 0.1667, 0.5, 0.0664], ["C", 0.3333, 0.8333, 0.0664], ["C", 0.1667, 1.0, 0.0664], ["C", 0.3333, 0.3333, 0.0664], ["C", 0.5, 0.6667, 0.0664], ["C", 0.5, 0.1667, 0.0664], ["C", 0.6667, 0.5, 0.0664], ["C", 0.8333, 0.8333, 0.0664], ["C", 0.6667, 1.0, 0.0664], ["C", 0.8333, 0.3333, 0.0664], ["C", 0.0, 0.6667, 0.0664], ["C", 0.0, 0.1667, 0.0664], ["Si", 0.1667, 0.5, 0.1064], ["Si", 0.3333, 0.8333, 0.1064], ["Si", 0.1667, 1.0, 0.1064], ["Si", 0.3333, 0.3333, 0.1064], ["Si", 0.5, 0.6667, 0.1064], ["Si", 0.5, 0.1667, 0.1064], ["Si", 0.6667, 0.5, 0.1064], ["Si", 0.8333, 0.8333, 0.1064], ["Si", 0.6667, 1.0, 0.1064], ["Si", 0.8333, 0.3333, 0.1064], ["Si", 0.0, 0.6667, 0.1064], ["Si", 0.0, 0.1667, 0.1064], ["C", 0.1667, 0.6667, 0.1198], ["C", 0.3333, 0.0, 0.1198], ["C", 0.1667, 0.1667, 0.1198], ["C", 0.3333, 0.5, 0.1198], ["C", 0.5, 0.8333, 0.1198], ["C", 0.5, 0.3333, 0.1198], ["C", 0.6667, 0.6667, 0.1198], ["C", 0.8333, 0.0, 0.1198], ["C", 0.6667, 0.1667, 0.1198], ["C", 0.8333, 0.5, 0.1198], ["C", 0.0, 0.8333, 0.1198], ["C", 0.0, 0.3333, 0.1198], ["Si", 0.1667, 0.6667, 0.1597], ["Si", 0.3333, 0.0, 0.1597], ["Si", 0.1667, 0.1667, 0.1597], ["Si", 0.3333, 0.5, 0.1597], ["Si", 0.5, 0.8333, 0.1597], ["Si", 0.5, 0.3333, 0.1597], ["Si", 0.6667, 0.6667, 0.1597], ["Si", 0.8333, 0.0, 0.1597], ["Si", 0.6667, 0.1667, 0.1597], ["Si", 0.8333, 0.5, 0.1597], ["Si", 0.0, 0.8333, 0.1597], ["Si", 0.0, 0.3333, 0.1597], ["C", 1.0, 0.5, 0.1729], ["C", 0.1667, 0.8333, 0.1729], ["C", 0.0, 0.0, 0.1729], ["C", 0.1667, 0.3333, 0.1729], ["C", 0.3333, 0.6667, 0.1729], ["C", 0.3333, 0.1667, 0.1729], ["C", 0.5, 0.5, 0.1729], ["C", 0.6667, 0.8333, 0.1729], ["C", 0.5, 1.0, 0.1729], ["C", 0.6667, 0.3333, 0.1729], ["C", 0.8333, 0.6667, 0.1729], ["C", 0.8333, 0.1667, 0.1729], ["Si", 1.0, 0.5, 0.2129], ["Si", 0.1667, 0.8333, 0.2129], ["Si", 0.0, 0.0, 0.2129], ["Si", 0.1667, 0.3333, 0.2129], ["Si", 0.3333, 0.6667, 0.2129], ["Si", 0.3333, 0.1667, 0.2129], ["Si", 0.5, 0.5, 0.2129], ["Si", 0.6667, 0.8333, 0.2129], ["Si", 0.5, 1.0, 0.2129], ["Si", 0.6667, 0.3333, 0.2129], ["Si", 0.8333, 0.6667, 0.2129], ["Si", 0.8333, 0.1667, 0.2129], ["C", 0.1667, 0.6667, 0.2262], ["C", 0.3333, 0.0, 0.2262], ["C", 0.1667, 0.1667, 0.2262], ["C", 0.3333, 0.5, 0.2262], ["C", 0.5, 0.8333, 0.2262], ["C", 0.5, 0.3333, 0.2262], ["C", 0.6667, 0.6667, 0.2262], ["C", 0.8333, 0.0, 0.2262], ["C", 0.6667, 0.1667, 0.2262], ["C", 0.8333, 0.5, 0.2262], ["C", 0.0, 0.8333, 0.2262], ["C", 0.0, 0.3333, 0.2262], ["H", 0.1667, 0.6667, 0.2488], ["H", 0.3333, 0.0, 0.2488], ["H", 0.1667, 0.1667, 0.2488], ["H", 0.3333, 0.5, 0.2488], ["H", 0.5, 0.8333, 0.2488], ["H", 0.5, 0.3333, 0.2488], ["H", 0.6667, 0.6667, 0.2488], ["H", 0.8333, 0.0, 0.2488], ["H", 0.6667, 0.1667, 0.2488], ["H", 0.8333, 0.5, 0.2488], ["H", 0.0, 0.8333, 0.2488], ["H", 0.0, 0.3333, 0.2488], ["Y", 0.2547, 0.8745, 0.7778], ["O", 0.8321, 0.6885, 0.6149], ["O", 0.8871, 0.1965, 0.9037], ["O", 0.9881, 0.0003, 0.6098], ["O", 0.6004, 0.6808, 0.7537], ["Y", 0.1103, 0.5407, 0.7054], ["Y", 0.6131, 0.0858, 0.8922], ["O", 0.0927, 0.0856, 0.8489], ["O", 0.7016, 0.0997, 0.8488], ["O", 0.7865, 0.8897, 0.8113], ["N", 0.848, 0.6528, 0.8487], ["O", 0.6853, 0.3245, 0.7962], ["Y", 0.2749, 0.0715, 0.8851], ["O", 0.3121, 0.0389, 0.6818], ["O", 0.5994, 0.8954, 0.9116], ["Y", 0.9647, 0.2082, 0.856], ["Y", 0.3705, 0.8977, 0.7063], ["O", 0.1453, 0.3844, 0.7333], ["O", 0.4952, 0.525, 0.9018], ["O", 0.3578, 0.6659, 0.6155], ["O", 0.4098, 0.9851, 0.8639], ["O", 0.5139, 0.5125, 0.6136], ["Y", 0.8109, 0.0149, 0.9366], ["Y", 0.0681, 0.8851, 0.6994], ["N", 0.8437, 0.6478, 0.7819], ["Y", 0.0086, 0.1518, 0.6429], ["O", 0.579, 0.6796, 0.6664], ["Y", 0.6049, 0.4762, 0.7821], ["O", 0.2582, 0.5651, 0.9108], ["N", 0.823, 0.1389, 0.6187], ["O", 0.3665, 0.184, 0.8003], ["Ga", 0.8255, 0.4937, 0.945], ["Y", 0.964, 0.1299, 0.7195], ["Y", 0.6755, 0.5324, 0.6482], ["O", 0.0917, 0.9439, 0.787], ["Y", 0.9004, 0.521, 0.8176], ["O", 0.9806, 0.9365, 0.6622], ["Y", 0.3109, 0.3031, 0.8308], ["N", 0.2471, 0.247, 0.9129], ["N", 0.1129, 0.614, 0.7881], ["Ga", 0.3883, 0.0265, 0.9536], ["N", 0.154, 0.8434, 0.6163], ["Ga", 0.7829, 0.4113, 0.7085], ["N", 0.1115, 0.8292, 0.8955], ["N", 0.6135, 0.2267, 0.7092], ["Ga", 0.9525, 0.6521, 0.8808], ["O", 0.6649, 0.835, 0.9652], ["O", 0.9751, 0.1263, 0.7659], ["Ga", 0.1792, 0.1738, 0.9487], ["Ga", 0.7034, 0.1216, 0.6961], ["Ga", 0.0006, 0.8563, 0.6293], ["N", 0.662, 0.3376, 0.6211], ["Y", 0.832, 0.8467, 0.7668], ["O", 0.1593, 0.107, 0.7209], ["Y", 0.4021, 0.2362, 0.7077], ["O", 0.9674, 0.3457, 0.8203], ["O", 0.5648, 0.9381, 0.6805], ["N", 0.989, 0.5052, 0.9621], ["O", 0.1578, 0.329, 0.966], ["N", 0.0016, 0.0054, 0.96], ["Ga", 0.2908, 0.4186, 0.8926], ["O", 0.5283, 0.5025, 0.8227], ["Y", 0.4835, 0.6772, 0.9352], ["Y", 0.6247, 0.5176, 0.8655], ["Y", 0.1903, 0.6877, 0.6392], ["O", 0.1708, 0.4906, 0.6651], ["Y", 0.2092, 0.5455, 0.8263], ["O", 0.6627, 0.3505, 0.9651], ["Y", 0.6208, 0.7867, 0.7083], ["O", 0.0823, 0.6055, 0.8566], ["O", 0.3119, 0.1733, 0.6128], ["N", 0.1971, 0.3868, 0.8586], ["Y", 0.5239, 0.1534, 0.8261], ["O", 0.3999, 0.7202, 0.8465], ["N", 0.8493, 0.5172, 0.6759], ["O", 0.4228, 0.3654, 0.748], ["O", 0.702, 0.0262, 0.7316], ["O", 0.179, 0.7515, 0.6824], ["N", 0.7959, 0.517, 0.9069], ["Y", 0.5893, 0.8897, 0.8251], ["O", 0.4497, 0.3603, 0.6682], ["Y", 0.0252, 0.814, 0.9394], ["N", 0.4931, 0.9775, 0.7951], ["Y", 0.6064, 0.1358, 0.7587], ["O", 0.0099, 0.5082, 0.6148], ["Y", 0.0123, 0.3499, 0.7738], ["O", 0.5003, 0.5092, 0.9643], ["N", 0.2065, 0.8593, 0.9641], ["Y", 0.8555, 0.3483, 0.6441], ["Y", 0.278, 0.7529, 0.8808], ["O", 0.4631, 0.2766, 0.8609], ["N", 0.4832, 0.9843, 0.6181], ["O", 0.3374, 0.6663, 0.9661], ["O", 0.1712, 0.3329, 0.6155], ["Ga", 0.9752, 0.6178, 0.7593], ["Y", 0.4931, 0.3412, 0.9321], ["O", 0.1177, 0.7698, 0.7362], ["Y", 0.9651, 0.8752, 0.8275], ["N", 0.4531, 0.1143, 0.9181], ["Y", 0.3581, 0.5348, 0.7522], ["O", 0.8626, 0.8809, 0.7196], ["Y", 0.6204, 0.9123, 0.6351], ["N", 0.3424, 0.1813, 0.9663], ["O", 0.3701, 0.6925, 0.7201], ["N", 0.8878, 0.1991, 0.6798], ["N", 0.903, 0.4351, 0.7397], ["O", 0.3813, 0.0349, 0.7438], ["Y", 0.3586, 0.4897, 0.6462], ["O", 0.8308, 0.6605, 0.9652], ["Y", 0.0551, 0.3937, 0.9325], ["Y", 0.2075, 0.1671, 0.7673], ["Y", 0.4394, 0.1435, 0.6414], ["O", 0.8386, 0.1795, 0.9648], ["O", 0.2383, 0.394, 0.7916]]}, "structure_after_r2scan": {"lattice_angstrom": [[9.228, 5.328, 0.0], [-9.228, 5.328, 0.0], [0.0, 0.0, 47.31]], "sites_fractional": [["Si", 0.9994, 0.4978, 0.5798], ["Si", 0.1664, 0.8352, 0.5807], ["Si", 0.9997, 0.9989, 0.5757], ["Si", 0.1652, 0.3304, 0.5802], ["Si", 0.3375, 0.6629, 0.5805], ["Si", 0.3283, 0.1658, 0.5791], ["Si", 0.4992, 0.4958, 0.5792], ["Si", 0.6679, 0.8315, 0.5698], ["Si", 0.497, 0.0012, 0.582], ["Si", 0.663, 0.3302, 0.584], ["Si", 0.8349, 0.6682, 0.5797], ["Si", 0.8273, 0.1591, 0.5821], ["C", 0.17, 0.6663, 0.5675], ["C", 0.3323, 0.9996, 0.5663], ["C", 0.1645, 0.1669, 0.5648], ["C", 0.3329, 0.4973, 0.5665], ["C", 0.4999, 0.8328, 0.5668], ["C", 0.4998, 0.3313, 0.5666], ["C", 0.6666, 0.6633, 0.5654], ["C", 0.8327, 0.9997, 0.5643], ["C", 0.665, 0.1656, 0.5678], ["C", 0.8315, 0.499, 0.5677], ["C", 0.9993, 0.8311, 0.5651], ["C", 0.9968, 0.3291, 0.5673], ["Si", 0.1673, 0.6663, 0.527], ["Si", 0.3336, 0.0006, 0.5267], ["Si", 0.167, 0.1673, 0.5257], ["Si", 0.3321, 0.4985, 0.5265], ["Si", 0.4993, 0.8338, 0.5255], ["Si", 0.5001, 0.3322, 0.5268], ["Si", 0.6669, 0.6651, 0.525], ["Si", 0.8336, 0.0012, 0.5246], ["Si", 0.6662, 0.1677, 0.5275], ["Si", 0.8327, 0.4991, 0.5272], ["Si", 0.0006, 0.8323, 0.5258], ["Si", 0.9988, 0.3323, 0.527], ["C", 0.1667, 0.5, 0.5128], ["C", 0.3333, 0.8333, 0.5128], ["C", 0.1667, 1.0, 0.5128], ["C", 0.3333, 0.3333, 0.5128], ["C", 0.5, 0.6667, 0.5128], ["C", 0.5, 0.1667, 0.5128], ["C", 0.6667, 0.5, 0.5128], ["C", 0.8333, 0.8333, 0.5128], ["C", 0.6667, 1.0, 0.5128], ["C", 0.8333, 0.3333, 0.5128], ["C", 0.0, 0.6667, 0.5128], ["C", 0.0, 0.1667, 0.5128], ["Si", 0.1667, 0.5, 0.4728], ["Si", 0.3333, 0.8333, 0.4728], ["Si", 0.1667, 1.0, 0.4728], ["Si", 0.3333, 0.3333, 0.4728], ["Si", 0.5, 0.6667, 0.4728], ["Si", 0.5, 0.1667, 0.4728], ["Si", 0.6667, 0.5, 0.4728], ["Si", 0.8333, 0.8333, 0.4728], ["Si", 0.6667, 1.0, 0.4728], ["Si", 0.8333, 0.3333, 0.4728], ["Si", 0.0, 0.6667, 0.4728], ["Si", 0.0, 0.1667, 0.4728], ["C", 0.1667, 0.6667, 0.4595], ["C", 0.3333, 0.0, 0.4595], ["C", 0.1667, 0.1667, 0.4595], ["C", 0.3333, 0.5, 0.4595], ["C", 0.5, 0.8333, 0.4595], ["C", 0.5, 0.3333, 0.4595], ["C", 0.6667, 0.6667, 0.4595], ["C", 0.8333, 0.0, 0.4595], ["C", 0.6667, 0.1667, 0.4595], ["C", 0.8333, 0.5, 0.4595], ["C", 0.0, 0.8333, 0.4595], ["C", 0.0, 0.3333, 0.4595], ["Si", 0.1667, 0.6667, 0.4196], ["Si", 0.3333, 0.0, 0.4196], ["Si", 0.1667, 0.1667, 0.4196], ["Si", 0.3333, 0.5, 0.4196], ["Si", 0.5, 0.8333, 0.4196], ["Si", 0.5, 0.3333, 0.4196], ["Si", 0.6667, 0.6667, 0.4196], ["Si", 0.8333, 0.0, 0.4196], ["Si", 0.6667, 0.1667, 0.4196], ["Si", 0.8333, 0.5, 0.4196], ["Si", 0.0, 0.8333, 0.4196], ["Si", 0.0, 0.3333, 0.4196], ["C", 1.0, 0.5, 0.4064], ["C", 0.1667, 0.8333, 0.4064], ["C", 0.0, 0.0, 0.4064], ["C", 0.1667, 0.3333, 0.4064], ["C", 0.3333, 0.6667, 0.4064], ["C", 0.3333, 0.1667, 0.4064], ["C", 0.5, 0.5, 0.4064], ["C", 0.6667, 0.8333, 0.4064], ["C", 0.5, 1.0, 0.4064], ["C", 0.6667, 0.3333, 0.4064], ["C", 0.8333, 0.6667, 0.4064], ["C", 0.8333, 0.1667, 0.4064], ["Si", 1.0, 0.5, 0.3664], ["Si", 0.1667, 0.8333, 0.3664], ["Si", 0.0, 0.0, 0.3664], ["Si", 0.1667, 0.3333, 0.3664], ["Si", 0.3333, 0.6667, 0.3664], ["Si", 0.3333, 0.1667, 0.3664], ["Si", 0.5, 0.5, 0.3664], ["Si", 0.6667, 0.8333, 0.3664], ["Si", 0.5, 1.0, 0.3664], ["Si", 0.6667, 0.3333, 0.3664], ["Si", 0.8333, 0.6667, 0.3664], ["Si", 0.8333, 0.1667, 0.3664], ["C", 0.1667, 0.6667, 0.353], ["C", 0.3333, 0.0, 0.353], ["C", 0.1667, 0.1667, 0.353], ["C", 0.3333, 0.5, 0.353], ["C", 0.5, 0.8333, 0.353], ["C", 0.5, 0.3333, 0.353], ["C", 0.6667, 0.6667, 0.353], ["C", 0.8333, 0.0, 0.353], ["C", 0.6667, 0.1667, 0.353], ["C", 0.8333, 0.5, 0.353], ["C", 0.0, 0.8333, 0.353], ["C", 0.0, 0.3333, 0.353], ["H", 0.1667, 0.6667, 0.3304], ["H", 0.3333, 0.0, 0.3304], ["H", 0.1667, 0.1667, 0.3304], ["H", 0.3333, 0.5, 0.3304], ["H", 0.5, 0.8333, 0.3304], ["H", 0.5, 0.3333, 0.3304], ["H", 0.6667, 0.6667, 0.3304], ["H", 0.8333, 0.0, 0.3304], ["H", 0.6667, 0.1667, 0.3304], ["H", 0.8333, 0.5, 0.3304], ["H", 0.0, 0.8333, 0.3304], ["H", 0.0, 0.3333, 0.3304], ["Si", 0.999, 0.5041, 0.9979], ["Si", 0.1766, 0.8363, 0.9992], ["Si", 0.0002, 0.9978, 0.9969], ["Si", 0.1652, 0.3341, 0.0003], ["Si", 0.3298, 0.6641, 0.9994], ["Si", 0.3353, 0.1728, 0.0011], ["Si", 0.4987, 0.5014, 0.9986], ["Si", 0.6672, 0.8336, 0.9996], ["Si", 0.5001, 0.0002, 0.0077], ["Si", 0.6639, 0.3367, 0.9999], ["Si", 0.8306, 0.6645, 0.9997], ["Si", 0.837, 0.17, 0.9987], ["C", 0.1665, 0.6669, 0.0131], ["C", 0.3355, 0.0045, 0.0146], ["C", 0.1639, 0.1657, 0.013], ["C", 0.3328, 0.4995, 0.0131], ["C", 0.4995, 0.8324, 0.0133], ["C", 0.5011, 0.3375, 0.0138], ["C", 0.6658, 0.6675, 0.0128], ["C", 0.8346, 0.0011, 0.012], ["C", 0.6685, 0.1693, 0.0123], ["C", 0.8318, 0.4996, 0.0132], ["C", 0.0021, 0.8329, 0.0115], ["C", 0.9996, 0.3365, 0.0127], ["Si", 0.1656, 0.6656, 0.0527], ["Si", 0.333, 0.0005, 0.0544], ["Si", 0.1654, 0.1663, 0.0528], ["Si", 0.3329, 0.4993, 0.0528], ["Si", 0.4996, 0.8323, 0.0539], ["Si", 0.5004, 0.3351, 0.0532], ["Si", 0.6666, 0.6665, 0.0528], ["Si", 0.8347, 0.0003, 0.0524], ["Si", 0.6676, 0.1678, 0.0537], ["Si", 0.8332, 0.5003, 0.0529], ["Si", 0.0002, 0.833, 0.0522], ["Si", 0.0003, 0.3342, 0.0527], ["C", 0.1667, 0.5, 0.0664], ["C", 0.3333, 0.8333, 0.0664], ["C", 0.1667, 1.0, 0.0664], ["C", 0.3333, 0.3333, 0.0664], ["C", 0.5, 0.6667, 0.0664], ["C", 0.5, 0.1667, 0.0664], ["C", 0.6667, 0.5, 0.0664], ["C", 0.8333, 0.8333, 0.0664], ["C", 0.6667, 1.0, 0.0664], ["C", 0.8333, 0.3333, 0.0664], ["C", 0.0, 0.6667, 0.0664], ["C", 0.0, 0.1667, 0.0664], ["Si", 0.1667, 0.5, 0.1064], ["Si", 0.3333, 0.8333, 0.1064], ["Si", 0.1667, 1.0, 0.1064], ["Si", 0.3333, 0.3333, 0.1064], ["Si", 0.5, 0.6667, 0.1064], ["Si", 0.5, 0.1667, 0.1064], ["Si", 0.6667, 0.5, 0.1064], ["Si", 0.8333, 0.8333, 0.1064], ["Si", 0.6667, 1.0, 0.1064], ["Si", 0.8333, 0.3333, 0.1064], ["Si", 0.0, 0.6667, 0.1064], ["Si", 0.0, 0.1667, 0.1064], ["C", 0.1667, 0.6667, 0.1198], ["C", 0.3333, 0.0, 0.1198], ["C", 0.1667, 0.1667, 0.1198], ["C", 0.3333, 0.5, 0.1198], ["C", 0.5, 0.8333, 0.1198], ["C", 0.5, 0.3333, 0.1198], ["C", 0.6667, 0.6667, 0.1198], ["C", 0.8333, 0.0, 0.1198], ["C", 0.6667, 0.1667, 0.1198], ["C", 0.8333, 0.5, 0.1198], ["C", 0.0, 0.8333, 0.1198], ["C", 0.0, 0.3333, 0.1198], ["Si", 0.1667, 0.6667, 0.1597], ["Si", 0.3333, 0.0, 0.1597], ["Si", 0.1667, 0.1667, 0.1597], ["Si", 0.3333, 0.5, 0.1597], ["Si", 0.5, 0.8333, 0.1597], ["Si", 0.5, 0.3333, 0.1597], ["Si", 0.6667, 0.6667, 0.1597], ["Si", 0.8333, 0.0, 0.1597], ["Si", 0.6667, 0.1667, 0.1597], ["Si", 0.8333, 0.5, 0.1597], ["Si", 0.0, 0.8333, 0.1597], ["Si", 0.0, 0.3333, 0.1597], ["C", 1.0, 0.5, 0.1729], ["C", 0.1667, 0.8333, 0.1729], ["C", 0.0, 0.0, 0.1729], ["C", 0.1667, 0.3333, 0.1729], ["C", 0.3333, 0.6667, 0.1729], ["C", 0.3333, 0.1667, 0.1729], ["C", 0.5, 0.5, 0.1729], ["C", 0.6667, 0.8333, 0.1729], ["C", 0.5, 1.0, 0.1729], ["C", 0.6667, 0.3333, 0.1729], ["C", 0.8333, 0.6667, 0.1729], ["C", 0.8333, 0.1667, 0.1729], ["Si", 1.0, 0.5, 0.2129], ["Si", 0.1667, 0.8333, 0.2129], ["Si", 0.0, 0.0, 0.2129], ["Si", 0.1667, 0.3333, 0.2129], ["Si", 0.3333, 0.6667, 0.2129], ["Si", 0.3333, 0.1667, 0.2129], ["Si", 0.5, 0.5, 0.2129], ["Si", 0.6667, 0.8333, 0.2129], ["Si", 0.5, 1.0, 0.2129], ["Si", 0.6667, 0.3333, 0.2129], ["Si", 0.8333, 0.6667, 0.2129], ["Si", 0.8333, 0.1667, 0.2129], ["C", 0.1667, 0.6667, 0.2262], ["C", 0.3333, 0.0, 0.2262], ["C", 0.1667, 0.1667, 0.2262], ["C", 0.3333, 0.5, 0.2262], ["C", 0.5, 0.8333, 0.2262], ["C", 0.5, 0.3333, 0.2262], ["C", 0.6667, 0.6667, 0.2262], ["C", 0.8333, 0.0, 0.2262], ["C", 0.6667, 0.1667, 0.2262], ["C", 0.8333, 0.5, 0.2262], ["C", 0.0, 0.8333, 0.2262], ["C", 0.0, 0.3333, 0.2262], ["H", 0.1667, 0.6667, 0.2488], ["H", 0.3333, 0.0, 0.2488], ["H", 0.1667, 0.1667, 0.2488], ["H", 0.3333, 0.5, 0.2488], ["H", 0.5, 0.8333, 0.2488], ["H", 0.5, 0.3333, 0.2488], ["H", 0.6667, 0.6667, 0.2488], ["H", 0.8333, 0.0, 0.2488], ["H", 0.6667, 0.1667, 0.2488], ["H", 0.8333, 0.5, 0.2488], ["H", 0.0, 0.8333, 0.2488], ["H", 0.0, 0.3333, 0.2488], ["Y", 0.2592, 0.872, 0.7785], ["O", 0.8311, 0.6869, 0.6147], ["O", 0.8843, 0.1843, 0.903], ["O", 0.9858, 0.993, 0.6098], ["O", 0.6029, 0.662, 0.7526], ["Y", 0.1156, 0.5257, 0.7058], ["Y", 0.6143, 0.0736, 0.8916], ["O", 0.0918, 0.0663, 0.8492], ["O", 0.7002, 0.0835, 0.8485], ["O", 0.7863, 0.872, 0.8113], ["N", 0.8423, 0.6335, 0.8483], ["O", 0.6787, 0.3069, 0.7952], ["Y", 0.2684, 0.0609, 0.8833], ["O", 0.3122, 0.0253, 0.6823], ["O", 0.5999, 0.8842, 0.911], ["Y", 0.965, 0.1934, 0.8559], ["Y", 0.3672, 0.8818, 0.7072], ["O", 0.1485, 0.3693, 0.7331], ["O", 0.4935, 0.5149, 0.901], ["O", 0.3589, 0.6658, 0.6157], ["O", 0.4056, 0.9719, 0.8636], ["O", 0.515, 0.5112, 0.6131], ["Y", 0.811, 0.0059, 0.9365], ["Y", 0.0682, 0.8726, 0.6995], ["N", 0.8479, 0.6319, 0.7816], ["Y", 0.0089, 0.1473, 0.6426], ["O", 0.5799, 0.6773, 0.6646], ["Y", 0.6121, 0.4687, 0.7805], ["O", 0.2527, 0.5514, 0.9104], ["N", 0.8215, 0.1294, 0.6179], ["O", 0.3435, 0.1371, 0.8014], ["Ga", 0.82, 0.4837, 0.9456], ["Y", 0.9624, 0.1152, 0.7188], ["Y", 0.6749, 0.524, 0.6479], ["O", 0.0772, 0.9248, 0.7853], ["Y", 0.8976, 0.5033, 0.8173], ["O", 0.9873, 0.9333, 0.6624], ["Y", 0.308, 0.2844, 0.8293], ["N", 0.2472, 0.235, 0.912], ["N", 0.1176, 0.601, 0.7877], ["Ga", 0.3562, 0.0226, 0.9485], ["N", 0.1547, 0.8353, 0.6165], ["Ga", 0.7863, 0.402, 0.7081], ["N", 0.1079, 0.8188, 0.8955], ["N", 0.6148, 0.2179, 0.7083], ["Ga", 0.9472, 0.6367, 0.8808], ["O", 0.6601, 0.832, 0.9651], ["O", 0.9702, 0.1111, 0.7649], ["Ga", 0.1748, 0.1689, 0.9479], ["Ga", 0.7, 0.1089, 0.6958], ["Ga", 0.0037, 0.8524, 0.6295], ["N", 0.6599, 0.3316, 0.6205], ["Y", 0.8378, 0.8338, 0.7665], ["O", 0.1582, 0.0938, 0.7205], ["Y", 0.4021, 0.223, 0.708], ["O", 0.9659, 0.3301, 0.8201], ["O", 0.5586, 0.927, 0.6794], ["N", 0.9913, 0.509, 0.9617], ["O", 0.1565, 0.3243, 0.9653], ["N", 0.0018, 0.9956, 0.9593], ["Ga", 0.2868, 0.4067, 0.8922], ["O", 0.523, 0.4856, 0.8206], ["Y", 0.4809, 0.6681, 0.9352], ["Y", 0.6151, 0.5053, 0.8634], ["Y", 0.1805, 0.6718, 0.6397], ["O", 0.1679, 0.4752, 0.6646], ["Y", 0.2094, 0.5329, 0.8261], ["O", 0.6582, 0.3403, 0.9651], ["Y", 0.6212, 0.7744, 0.7083], ["O", 0.0831, 0.5952, 0.856], ["O", 0.3126, 0.168, 0.6129], ["N", 0.198, 0.3699, 0.8575], ["Y", 0.5216, 0.1349, 0.8258], ["O", 0.3999, 0.7076, 0.8462], ["N", 0.848, 0.5066, 0.675], ["O", 0.4217, 0.3479, 0.7485], ["O", 0.6949, 0.0067, 0.7301], ["O", 0.1778, 0.7364, 0.6826], ["N", 0.7956, 0.5047, 0.9073], ["Y", 0.5912, 0.875, 0.8248], ["O", 0.4489, 0.351, 0.668], ["Y", 0.0216, 0.7936, 0.9395], ["N", 0.4982, 0.9625, 0.794], ["Y", 0.6091, 0.1242, 0.7584], ["O", 0.0032, 0.4972, 0.6145], ["Y", 0.013, 0.3352, 0.7737], ["O", 0.4985, 0.5028, 0.9639], ["N", 0.213, 0.8549, 0.9639], ["Y", 0.8488, 0.3359, 0.6437], ["Y", 0.276, 0.7416, 0.8802], ["O", 0.4626, 0.2638, 0.8594], ["N", 0.4879, 0.984, 0.6176], ["O", 0.3375, 0.6636, 0.9659], ["O", 0.1708, 0.3287, 0.615], ["Ga", 0.9837, 0.6063, 0.7593], ["Y", 0.4953, 0.3392, 0.9313], ["O", 0.1261, 0.7608, 0.7364], ["Y", 0.9641, 0.8569, 0.8273], ["N", 0.4565, 0.1097, 0.9169], ["Y", 0.3596, 0.5194, 0.7525], ["O", 0.8626, 0.8665, 0.7191], ["Y", 0.6114, 0.9008, 0.6362], ["N", 0.3399, 0.1767, 0.9656], ["O", 0.3724, 0.6751, 0.7195], ["N", 0.883, 0.1847, 0.6791], ["N", 0.9068, 0.4224, 0.739], ["O", 0.3833, 0.0261, 0.7438], ["Y", 0.3598, 0.4821, 0.6461], ["O", 0.8244, 0.6529, 0.9649], ["Y", 0.0471, 0.3856, 0.9327], ["Y", 0.2027, 0.1512, 0.7667], ["Y", 0.4362, 0.1337, 0.6418], ["O", 0.8386, 0.1752, 0.9641], ["O", 0.2334, 0.3703, 0.791]]}, "definitions": "The barrier for holes is the channel's valence edge less the insulator's, and that for electrons is the insulator's conduction edge less the channel's. By our own rule, the glass's valence edge passes over one filled level for every 20 anions, which in oxides usually puts it 0.2 to 0.7 eV under the highest, and with nitrogen can put it further. Its conduction edge passes over up to as many empty levels that are spread over fewer than ten atoms.", "run_times": ["r²SCAN and HSE06 on the channel's crystal (8 atoms): 8 s on 16 vCPUs (Intel Xeon).", "melt, quench and vibrations of the glass with PET-MAD, 6 runs (106 atoms): 1,852 to 4,318 s each on 4 vCPUs (AMD EPYC).", "r²SCAN relaxation of the glass in the DFT code, 6 runs (106 atoms): 170 to 486 s each on 16 vCPUs (Intel Xeon).", "levels of the glass in the DFT code, once with HSE06 and twice with dielectric-dependent PBE0, 6 runs (106 atoms): 339 to 698 s each on 16 vCPUs (Intel Xeon).", "melt and quench of the insulator on the channel with PET-MAD, 10 runs (282 atoms): 1,241 to 2,093 s each on 16 vCPUs (AMD EPYC).", "r²SCAN relaxation of the stack in the DFT code, 10 runs (378 atoms): 230 to 674 s each on 16 vCPUs (Intel Xeon)."]}